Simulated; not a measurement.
{"formula": "Sr2Ru2P2N", "space_group": "C2/m", "property": "orbital make-up of the electronic states", "method": {"name": "r²SCAN, with Löwdin's projections of the states", "program": "our DFT code", "known_error": "In our tests on 61 crystals, our DFT code and VASP agreed within 0.05 eV on a centre and 1 point on a share nine times in ten, but another choice of orbitals often changes a share by 10 to 60% of itself, and typically moves a centre by 0.1 eV, or by 0.3 for an early metal's d and 0.7 for a metal's p."}, "notes": ["Our DFT code projects the states on free atoms' orbitals, made orthogonal by Löwdin's method, and our own script averages over energy, so counts and shares are approximate.", "A shell's centre is the mean energy of the middle 80% of its filled states, over all its element's atoms, and its marks are the means around their 10% and 90% points. Its count includes its share of the bonds, so a formally empty shell has one too.", "What a shell has below the lowest energy that is counted, as in the 2s bands of N, O and F, is left out, so its count can be short.", "Energies are from the Fermi level, and states are counted down to −12 eV. A shell may have gaps between its marks, so its centre is a mean and needn't be a level. Weight in a distant band can pull a mark far out, and the centre too.", "Densities of states are of both spins, and are converged to about 5%, except beside narrow peaks and in dips. Those at the Fermi level are averaged over about 0.1 eV, so beside a steep edge they take in its tail.", "The rest of the states lies in shells that aren't named, such as most elements' outer s, or in no orbital, as between the atoms. Most metals' empty p shells aren't projected on, so their neighbours' counts and shares take in part of that weight.", "The empty d shell of Sr is projected on for the shares, and not for the counts.", "The d shell of Sr is wide enough to take in part of the neighbours' states, so its weight at the Fermi level can be too high."], "values": {"filled_shells": {"Ru 4d": {"electrons_per_atom": 7.3, "centre_eV": -3.46, "lower_mark_eV": -6.3, "upper_mark_eV": -0.9}, "P 3p": {"electrons_per_atom": 3.9, "centre_eV": -4.15, "lower_mark_eV": -5.7, "upper_mark_eV": -1.4}, "N 2p": {"electrons_per_atom": 4.2, "centre_eV": -5.03, "lower_mark_eV": -6.6, "upper_mark_eV": -1.9}}, "states_at_the_fermi_level_per_eV_per_atom": 0.43, "mean_states_per_eV_per_atom_in_ranges_from_the_fermi_level": {"−1.5 to 0 eV": 0.44, "−0.3 to 0 eV": 0.44, "0 to 0.3 eV": 0.44, "0 to 1.5 eV": 0.53}, "shares_at_the_fermi_level_percent": {"Ru 4d": 52, "P 3p": 16, "Sr 4d": 15, "N 2p": 10, "the rest": 8}, "states_at_the_fermi_level_per_eV_per_atom_of_its_element": {"Sr 4d": 0.22, "Ru 4d": 0.77, "P 3p": 0.23, "N 2p": 0.31}}, "structure": {"cell": {"a": 11.395, "b": 3.885, "c": 7.064, "beta": 123.72}, "sites": [["Sr", "4i", 0.4381, 0, 0.6868], ["Ru", "4i", 0.1872, 0, 0.0682], ["P", "4i", 0.1912, 0, 0.7411], ["N", "2a", 0, 0, 0]], "relaxed_in": "r²SCAN", "starting_structure": "a calculated one from the Alexandria database"}, "ground_state": {"method": "r²SCAN", "program": "our DFT code", "energy_above_hull_meV_per_atom": 84, "magnetic_order": "none"}, "notes_on_the_results": {"notes": ["Within 1.5 eV of the Fermi level the density of states, per eV and atom and averaged over about 0.1 eV, is highest (0.68) at +1.00 eV. Within 1.5 eV of the Fermi level it is lowest (0.34) at −0.80 eV."]}, "run_times": {"this_property": ["Our DFT code, r²SCAN single point with density of states, 2 runs (7 atoms, 10×10×10 k-mesh, 19×19×19 k-mesh for the density of states): 40 to 77 s each on 16 vCPUs.", "Of these, the runs added for the analysis of the shells (methods run: r²SCAN) used 11 vCPU-minutes.", "Of these, the runs added for the analysis of the Fermi level (methods run: r²SCAN) used 21 vCPU-minutes.", "A calculation may also rest on runs that weren't added for it."]}}